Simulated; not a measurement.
{"formula": "IrPdPt2", "space_group": "P4/mmm", "property": "electric field gradients and quadrupole couplings", "method": {"name": "r²SCAN", "program": "our DFT code", "known_error": "These runs use our DFT code's usual PAW data, as the ground state did."}, "notes": ["The gradients are for atoms at rest. Vzz is the tensor's principal value of largest size. A coupling is the size of eQVzz/h, for the isotope's tabulated quadrupole moment Q (Stone, IAEA, INDC(NDS)-0833, 2021).", "Spin–orbit coupling is left out, which can move the gradients at and beside Ir and Pt. In our tests it moved some heavy elements' by next to nothing, and Bi's in Bi₂Se₃ by over half.", "We haven't compared a gradient at Pt with measurement, so the known error doesn't cover it.", "The gradients are those of the magnetic state, whose order, uneven filling of the orbitals or slight distortion can give a site a gradient or an asymmetry that the structure's symmetry forbids. Where it makes a site's atoms differ, the largest is given. An NQR line leaves out the hyperfine field of that order, which would split it.", "The remaining notes are on the crystal's structure and ground state.", "The magnetic orders were compared without spin–orbit coupling, which is strong on Ir, and can change which is lowest."], "caution": "Some of these results are doubtful; see the notes after them.", "values": {"sites": {"Ir": {"Vzz_1e21_V_per_m2": 0.95, "asymmetry": 0.0, "Vzz_axis": "along c", "isotope": "191Ir", "quadrupole_coupling_size_MHz": 18.7, "highest_NQR_line_MHz": 9.35}, "Pd": {"Vzz_1e21_V_per_m2": 1.11, "asymmetry": 0.0, "isotope": "105Pd", "quadrupole_coupling_size_MHz": 17.6, "highest_NQR_line_MHz": 5.29}, "Pt": {"Vzz_1e21_V_per_m2": -0.66, "asymmetry": 0.0}}}, "structure": {"cell": {"a": 2.767, "c": 7.799}, "sites": [["Ir", "1a", 0, 0, 0], ["Pd", "1b", 0, 0, 0.5], ["Pt", "2h", 0.5, 0.5, 0.2427]], "relaxed_in": "r²SCAN", "starting_structure": "a calculated one from the Alexandria database"}, "ground_state": {"method": "r²SCAN", "program": "our DFT code", "energy_above_hull_meV_per_atom": 57, "magnetic_order": "ferromagnetic"}, "notes_on_the_results": {"notes": ["At Ir, a coarser mesh of k-points changes the gradient by 8%.", "By Löwdin's projections in our DFT code, Ir's d orbitals hold 7.87 electrons, and dxy + dx²−y² − (dxz + dyz)/2 − dz² is +0.02, with z along the axis of Vzz. These counts move charge from anions to cations, so they compare only between sites with like neighbours, and to about 0.03 electron. A positive imbalance makes Vzz more positive, but uneven p orbitals, which aren't counted, often outweigh it.", "The gradient at Pd and Pt is what is left of large parts that cancel. In our repeats of gradients over 0.3 × 10²¹ V/m² that passed our other checks, our DFT code's and VASP's sizes differed by over a quarter at 3 of 36 sites of Pd.", "The gradient at Ir is less sure than the known error says.", "At Pd and Pt, a coarser mesh of k-points may change the gradient by up to a quarter, or by 0.04 × 10²¹ V/m² where it is small.", "The remaining notes are on the crystal's structure and ground state.", "DFT often gives a metal weak moments that the real one lacks, so this one's may not be real.", "Spin–orbit coupling takes the ground state's largest spin moment from 0.41 to 0.13 μB."]}, "run_times": {"this_property": ["Our DFT code, r²SCAN single point with electric field gradients (4 atoms, 16,000 k-points, spin-polarised): 40 s on 16 vCPUs (AMD EPYC).", "Our DFT code, r²SCAN single point with electric field gradients on a coarser k-mesh as a check (4 atoms, 6,300 k-points, spin-polarised): 2.9 min on 4 vCPUs (Intel Xeon).", "Our DFT code, r²SCAN single point (4 atoms, 3,468 k-points, spin-polarised): 42 s on 4 vCPUs (AMD EPYC).", "Together these used 25 vCPU-minutes."]}}